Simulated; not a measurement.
{"step": "SiBrCH3* → SiCH3* + Br*", "face": "TaSi₂(10-12)", "about": "Part of a network of reactions for the thermal atomic layer deposition of TaSi2 on itself. The slab was cut from the crystal at rev-vdW-DF2's lattice (a = 4.800, c = 6.586 Å), and is 7.6 Å thick, with its lowest 52% of atoms held and Si outermost. In rev-vdW-DF2 it had the lowest surface energy of 24 endings of 6 low-index faces that aren't polar, each in its smallest cell, at chemical potentials midway between those of the film's equilibria with its two neighbouring solids. In rev-vdW-DF2's tests of this slab with Cl, CO and an adatom, a finer k-mesh than the energies' moved an energy of adsorption by up to 0.009 eV (0.6%), a wider cell (where the site was the same) by 0.01 eV (0.7%), and more held layers by 0.06 eV (3.8%), where the percentages are of those energies' mean size.", "method": "Plane-wave PAW DFT in our DFT code. rev-vdW-DF2 made the structures and vibrations, from starts that learned potentials proposed, and r²SCAN+rVV10, optB88-vdW and RPBE are single points on those structures. optB88-vdW is close kin to rev-vdW-DF2, so their agreement shows little, and RPBE has no dispersion, so it binds large fragments too weakly. A star marks what is adsorbed. Each fragment is alone in its cell on a clean face, where a film that grows is crowded and rough. Energies are electronic, with no zero-point energy unless they say so. The slab is Ta27Si60, with its lowest 45 atoms held, in a cell of 1.53 nm² by 25 Å, with a dipole correction. Its k-mesh is 2×2 shifted for structures and 3×3 shifted for energies, which are extrapolated from a Gaussian smearing of 0.2 eV. Each energy had a search for lower electronic states. rev-vdW-DF2's also tested for a magnet, and the other methods have spin only where it found one. Wavenumbers are with the slab held still, so by the reduced mass the stretch of a bond to one of its atoms is too low, by up to about half where that atom is much the lighter. Reactants and products are each at their lowest found, and apart, from runs that aren't among those timed here. Atoms count as bonded within 1.22 times the sum of their covalent radii plus 0.1 Å, and hollows of different stacking aren't told apart.", "search": "The learned potential PET-MAD began 18 scans and 40 guesses with the bonds half made, and refined the lowest, which it also tried at 24 other places. Another learned potential climbed from 32 copies of the lowest tops. DFT tried 4 of the lowest paths, and a lower one may exist. Moves between sites and conformers are taken to be faster than the step. One calculator jumped between all these structures, which is the likely cause of any warning on its trajectory's energy.", "known_errors": ["Against 15 barriers of small molecules on Ru, Rh, Ir and NiAl, derived from measurements (three are those of functionals that match molecular beams, one of them RPBE), the mean absolute error was 0.41 eV (46% of the mean size) in rev-vdW-DF2, 0.50 (55%) in r²SCAN+rVV10, 0.35 (39%) in optB88-vdW and 0.16 (18%) in RPBE. On average rev-vdW-DF2 put the 7 from the gas 0.56 eV (77%) too low, the 5 splittings on the surface 0.29 eV (31%) too low and the 3 recombinations 0.28 eV (22%) too high. In rev-vdW-DF2, 29 differences between them of over 0.2 eV (0.87 on average) were 58% off, and 86% had the right sign. So rev-vdW-DF2 missed our pass mark (0.2 eV and 25%, with differences under 50% off and 85% right in sign). RPBE met it. Trends between faces are barely tested. No measured case had a halogen, a precursor or a large ligand, or was on Mo or a silicide.", "A random 162 steps were searched again on PET-MAD alone, about three times as hard and from another seed. In rev-vdW-DF2 its top was over 0.1 eV lower (about 14% of a typical barrier) in 24, and that much higher in 11. Only 10 of the lower ones were converged saddles that lead to the products, and those were at most 0.5 eV lower.", "As a test of the program alone, VASP made r²SCAN+rVV10 single points on the same structures for 1099 steps of smaller fragments without spin. Its barriers differed from our DFT code's by a mean 0.004 eV (0.6% of their mean size), and by at most 0.03."], "outcome": "The top is a saddle that was converged on DFT's forces, with a negative curvature along its mode. DFT relaxations from its two sides gave the structures before and after it. Those could stop at 0.05 eV/Å, so either may be a shelf and no true minimum.", "top_above_the_reactants_eV": {"rev-vdW-DF2": 0.13, "r²SCAN+rVV10": 0.18, "optB88-vdW": 0.19, "RPBE": 0.33, "range": "0.20 eV, 96% of their mean size (0.06 eV without RPBE)"}, "reaction_energy_eV": {"rev-vdW-DF2": -0.78, "r²SCAN+rVV10": -0.85, "optB88-vdW": -0.64, "RPBE": -0.59, "range": "0.26 eV, 36% of their mean size (0.21 eV without RPBE)", "signs": "agree"}, "rates": {"about": "By transition-state theory, at kT/h over the highest in free energy of the top and the two sides, with no tunnelling, diffusion or count of equivalent paths. Where two fragments meet, a constant is per site, and is to be multiplied by both coverages. The adsorbate's atoms vibrate harmonically on a rigid slab, with imaginary modes and those under 50 cm⁻¹ raised to that, which understates the entropy of what is loosely bound.", "°C": [200, 300, 400], "forward": {"rev-vdW-DF2_zero_point_change_to_the_top_eV": -0.02, "rev-vdW-DF2_prefactor_over_the_top_at_300_°C_per_s": "3.4e+12", "log10_rate_constant_per_s": {"rev-vdW-DF2": [11.4, 11.6, 11.8], "r²SCAN+rVV10": [10.8, 11.1, 11.3], "optB88-vdW": [10.7, 11.0, 11.3], "RPBE": [9.2, 9.8, 10.2], "range": [2.2, 1.8, 1.6], "range_without_RPBE": [0.7, 0.6, 0.5]}}, "backward": {"rev-vdW-DF2_zero_point_change_to_the_top_eV": -0.01, "rev-vdW-DF2_prefactor_over_the_top_at_300_°C_per_s": "3.0e+12", "log10_rate_constant_per_s": {"rev-vdW-DF2": [2.9, 4.6, 5.7], "r²SCAN+rVV10": [1.6, 3.5, 4.8], "optB88-vdW": [3.6, 5.2, 6.3], "RPBE": [2.7, 4.4, 5.6], "range": [2.0, 1.7, 1.5], "range_without_RPBE": [2.0, 1.7, 1.5]}}}, "in_rev-vdW-DF2": {"apart": {"SiBrCH3*": "Si to 1 Si and 1 Ta", "Br*": "Br to 1 Si and 1 Ta", "SiCH3*": "Si to 2 Si and 2 Ta"}, "along_the_path": {"before": {"eV_against_the_top_on_the_structures_mesh": -0.05, "parting_Si5–Br6_Å": 2.43, "bonded": "Si to 1 Si and 1 Ta; Br to 1 Ta"}, "top": {"eV_against_the_top_on_the_structures_mesh": 0.0, "parting_Si5–Br6_Å": 2.67, "bonded": "Si to 1 Si and 1 Ta; Br to 1 Si and 1 Ta"}, "after": {"eV_against_the_top_on_the_structures_mesh": -0.88, "parting_Si5–Br6_Å": 4.57, "bonded": "Si to 1 Si and 2 Ta; Br to 1 Si and 1 Ta"}}, "at_the_top": {"bonds_to_the_slab_Å": {"Si5–Si(s)": [2.34], "Si5–Ta(s)": [2.52], "Br6–Si(s)": [2.78], "Br6–Ta(s)": [2.85]}, "own_bonds_Å": {"C1–H2": 1.1, "C1–H3": 1.1, "C1–H4": 1.1, "C1–Si5": 1.88, "Si5–Br6": 2.67}, "bader_charge_e": -0.31, "bader_charges_e": {"C1": -0.73, "H2": 0.04, "H3": 0.04, "H4": 0.04, "Si5": 0.82, "Br6": -0.52}, "work_function_eV": {"clean": 4.94, "with_it": 4.55}, "d_band_centre_of_the_bonded_atoms_when_clean_eV": 0.62, "largest_move_of_a_slab_atom_Å": 0.22, "wavenumbers_cm-1": "67i 60 74 95 116 142 154 217 261 689 735 750 1213 1388 1394 2939 3019 3038", "structure_Å": "C1 0.00 0.00 2.77; H2 -0.61 0.90 2.62; H3 -0.56 -0.71 3.40; H4 0.93 0.28 3.29; Si5 0.41 -0.73 1.09; Br6 1.49 -3.04 1.87; Ta(s) 1.31 -0.36 -1.23; Si(s) -1.30 -1.52 -0.31; Ta(s) 2.65 -3.25 -0.74; Si(s) 0.31 -4.54 -0.16"}}, "run_times": ["a search for a fragment's poses with the learned potential PET-MAD (93 atoms): 770 s on 16 vCPUs (Intel Xeon).", "a search for a step's saddles with the learned potential PET-MAD (93 atoms): 804 s on 16 vCPUs (AMD EPYC).", "rev-vdW-DF2 search for a saddle and its ends in our DFT code, with the learned potential PET-MAD choosing the steps, 2 runs (93 atoms): 1,214 to 1,411 s each on 16 vCPUs (AMD EPYC, Intel Xeon).", "rev-vdW-DF2 relaxation of a slab in our DFT code (87 atoms): 36 s on 16 vCPUs (AMD EPYC).", "rev-vdW-DF2 single point on a slab in our DFT code, with a search for lower electronic states, 3 runs (87 to 93 atoms): 24 to 329 s each on 16 vCPUs (AMD EPYC).", "r²SCAN+rVV10 single point on a slab in our DFT code, with a search for lower electronic states, 2 runs (87 to 93 atoms): 135 to 318 s each on 16 vCPUs (AMD EPYC, Intel Xeon).", "optB88-vdW single point on a slab in our DFT code, with a search for lower electronic states, 2 runs (87 to 93 atoms): 43 to 191 s each on 16 vCPUs (AMD EPYC, Intel Xeon).", "RPBE single point on a slab in our DFT code, with a search for lower electronic states, 2 runs (87 to 93 atoms): 48 to 54 s each on 16 vCPUs (AMD EPYC).", "searches for saddles and their ends with a learned potential, and not DFT (93 atoms): 27 s on one shared H100.", "rev-vdW-DF2 force constants of an adsorbate by finite differences in our DFT code (93 atoms): 1,102 s on 16 vCPUs (AMD EPYC)."]}